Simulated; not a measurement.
{"formula": "LaFe2AmO6", "space_group": "Pmn2_1", "property": "magnetic ground state among collinear orders", "method": {"name": "r²SCAN+U (U = 2.5 eV on Fe)", "program": "dft", "known_error": "On oxides and halides with a U in our tests, it told rightly whether a magnet has a net moment or is an antiferromagnet in 158 of 184, missed measured ordered moments by 0.3 μB on average, and gave an order to 10 of 11 that really have none."}, "notes": ["The moments are spins alone, and a site's is that within a sphere whose radius is about 0.4 of its atom's shortest bond.", "The values with spin–orbit coupling rest on a further run, with no atom moved and the spins started along c. All the others leave it out.", "Nearly all the compounds of Am from which the hull is built are copies of like elements' compounds, so a missing competing phase is likelier than usual.", "A partly filled 5f shell has several states in r²SCAN, and a calculation can end in one that is up to 0.1 eV per atom above the lowest, with another gap and another ranking of the magnetic orders. In our tests against measurement, r²SCAN bound trivalent americium too weakly, by about 0.8 eV for each Am atom, and tetravalent by 0.4. So it can make americium divalent where it really isn't.", "The moments on americium are the spins alone, without the orbital moment. In trivalent americium, the usual kind, the orbital moment cancels the spin, so americium may really have no moment.", "The fillings of the 5f orbitals in these states weren't compared, so some of the difference between them may not be a coupling of the spins.", "r²SCAN puts the filled 5f levels of americium too high and the empty ones too low, so the real gap may be much wider than r²SCAN's, as it was by 1.5 to 2 eV in our tests of three dioxides.", "With spin–orbit coupling a gap in r²SCAN+U is usually too narrow, so it needn't be nearer the real one than the gap without."], "caution": "Some of these results are doubtful; see the notes after them.", "values": {"magnetic_order": "ferrimagnetic", "kind_of_order_is_decided_in_this_method": true, "net_moment_μB_per_formula_unit": 6.0, "magnetisation_T": 0.58, "site_moments_μB": {"Fe": [3.92, -3.92], "Am": 5.43}, "with_spin_orbit": {"sizes_of_spin_moments_μB": {"Fe": 3.91, "Am": 5.23}, "net_spin_moment_μB_per_formula_unit": 5.83}, "without_it_on_the_same_k_points": {"sizes_of_spin_moments_μB": {"Fe": 3.92, "Am": 5.43}, "net_spin_moment_μB_per_formula_unit": 6.0}, "list_of_orders": [{"order": "the ground state's order (spins opposed in half of the Am–Fe pairs at 3.23 Å, all of the Fe–Fe pairs at 3.93 Å, none of the Am–Am pairs at 5.33 Å and none of the Fe–Fe pairs at 5.56 Å)", "energy_meV_per_magnetic_atom": -171}, {"order": "spins opposed in half of the Am–Fe pairs at 3.23 Å, all of the Fe–Fe pairs at 3.93 Å, all of the Am–Am pairs at 5.33 Å and none of the Fe–Fe pairs at 5.56 Å", "energy_meV_per_magnetic_atom": -169}, {"order": "spins opposed in half of the Am–Fe pairs at 3.23 Å, 2/3 of the Fe–Fe pairs at 3.93 Å, all of the Am–Am pairs at 5.33 Å and half of the Fe–Fe pairs at 5.56 Å", "energy_meV_per_magnetic_atom": -127}, {"order": "Am opposed to Fe (spins opposed in all of the Am–Fe pairs at 3.23 Å, none of the Fe–Fe pairs at 3.93 Å, none of the Am–Am pairs at 5.33 Å and none of the Fe–Fe pairs at 5.56 Å)", "energy_meV_per_magnetic_atom": -46}, {"order": "parallel spins", "energy_meV_per_magnetic_atom": 0}]}, "structure": {"cell": {"a": 7.837, "b": 5.583, "c": 5.497}, "sites": [["La", "2a", 0, 0.2126, 0], ["Fe", "4b", 0.2499, 0.7512, 0.0063], ["Am", "2a", 0, 0.7057, 0.5111], ["O", "2a", 0, 0.2701, 0.4374], ["O", "2a", 0, 0.7711, 0.091], ["O", "4b", 0.2065, 0.9478, 0.7051], ["O", "4b", 0.2152, 0.4544, 0.8022]], "relaxed_in": "r²SCAN+U (U = 2.5 eV on Fe)", "starting_structure": "a guess, made by putting other elements into another crystal's structure, with its cell estimated from like compounds, by learned potentials and a fit to DFT's volumes"}, "ground_state": {"method": "r²SCAN+U", "program": "dft", "energy_above_hull_meV_per_atom": 12}, "notes_on_the_results": {"notes": ["By their coarse meshes of k-points, the list's energies can be several meV off.", "The lowest calculated mixture of competing phases rests on the fitted energy of Fe, with which that metal's compounds are usually off by 0.1 eV for each of its atoms, and seldom by over 0.3. Alloys and other metal-rich compounds of Fe are left out in r²SCAN+U, and one of them might lower the mixture.", "Spins are opposed in half of the Am–Fe pairs at 3.22 Å and in half at 3.36 Å. The pairs that O bridges at over 140° are Fe–O–Fe at 3.92 Å (150 to 157°), all opposed; and Am–O–Am at 5.31 Å (161°), all parallel.", "This is the lowest state found from 20 collinear starts. The list's distances and energies, per Fe or Am atom, are from rougher runs with fewer k-points, on the structure relaxed from parallel spins. With the two compared states relaxed and with the full k-points, this state lies 175 meV per Fe or Am atom below parallel spins. The list leaves out further states, from −125 up.", "The electrons with a U may settle in several states, and this is the lowest that a search found in this cell."]}}